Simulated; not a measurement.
{"property": "capture of carriers at a defect's level", "host": "monoclinic HfO₂", "formula": "HfO2", "space_group": "P2_1/c", "defect": "an interstitial Hf", "symbol": "Hf_i", "level": "(+2/+1)", "series": ["Capture at the levels of Hf_i in monoclinic HfO₂", "Capture at the (+2/+1) level of Hf_i in monoclinic HfO₂, alone and with a neighbouring defect", "Capture at the (+2/+1) level of interstitials in monoclinic HfO₂", "Capture at the (+2/+1) level of interstitial Hf, in several hosts"], "method": "Every value is calculated by DFT, and not measured, in our plane-wave PAW DFT code. Each is under its method's name: the screened hybrid HSE06; DD-r²SCAN, which is r²SCAN with a share of 1/ε∞ = 0.22 of unscreened exact exchange; the middle-range hybrid HISS; or plain r²SCAN, whose gap is too narrow. The cell has 144 sites, on r²SCAN's lattice, with one mean-value k-point and smooth cutoffs centred on 510 eV (HSE06 and HISS) and 540 eV (DD-r²SCAN and r²SCAN). Each charge's start came from a search of many sites, shapes and spins in r²SCAN and HSE06. HSE06 relaxed those starts. To find two states that a downhill path joins, one charge's structure is then given the other charge and relaxed. Each method relaxed both states at those spins, and followed each along the line through the minima, with closed shells kept unpolarised. Lower electronic states were searched for at both minima's structures, and not at the other points. The points take a looser SCF tolerance than the default, which moved a test's energy by under 0.2 meV. Where the carrier leaves its orbital on the defect, the difference of the two curves is extended as a straight line. Levels have Kumagai and Oba's correction (Phys. Rev. B 89, 195205), and count from that method's own band edges. The ions beyond the cell are added, as a second vibration that a point charge displaces, to the relaxation energies, Huang–Rhys factors, light, barriers and cross-sections. Cross-sections follow Alkauskas, Yan and Van de Walle (Phys. Rev. B 90, 075202), on each method's anharmonic curves. All take HSE06's electron–phonon coupling with the bands within 26 meV of the edge, uncorrected for the cell's charge, and a point charge's Sommerfeld factor at HSE06's harmonic mean mass. That analysis is by our own code. There is no spin–orbit coupling, dispersion term, vibrational entropy or narrowing of the gap by vibrations.", "lab_check": {"result": "This kind missed most of the marks that were set before it was compared with measurements. Only its levels passed. The figures are HSE06's, mostly for Si, Ge and GaN, and no gate oxide or silicon nitride was checked.", "levels": "Passed in HSE06 and DD-r²SCAN, and missed in the other two. 55 of 57 were found, and missed by 0.13 eV on average (10% of the gap), and by up to 0.67. DD-r²SCAN's missed by 0.13, HISS's by 0.18 and r²SCAN's by 0.28. Differences within a host missed by 0.14 eV, which is 90% of their mean size, though those over 0.2 eV had the right sign in 93% of pairs. The only three in oxides (Ga₂O₃ and ZnO) were all about 0.4 eV too shallow (34 to 71% of their depth). HSE06's gaps of GaN and AlN are 8% too narrow, and the other hybrids' 5 to 16% too wide. Oxides' gaps may be further off.", "relaxation_energies": "Missed. 20 were too large by 0.17 eV on average (53% of the measured mean), as an offset and not a factor, and the other hybrids' were larger still. In GaN about 0.07 eV of that comes from how the measured ones are defined. Changes within a host were good to 28%, and those over 0.1 eV had the right sign in 96% of pairs. Ten phonon energies were 37% too low, largely as they leave out the ions beyond the cell.", "light": "Missed. All 16 energies were too low, by 0.45 eV on average (17%; DD-r²SCAN's missed by 12% and HISS's by 11%) and by up to 1.3 in ZnO, though changes over 0.2 eV within a host all had the right sign. Ten widths in GaN were within 11% on average, but their order was unreliable.", "cross_sections": "Missed badly. 30 of 44 got a value. The 16 that release under three times their relaxation energy were off by a median factor of 10, and by up to 10⁵. The other 14 were off by a median factor of about 6,000, and by up to 10¹⁰ or more, nearly all too low, as were all 7 at attractive centres.", "barriers": "Missed. The cross-sections' own had a value for only 11, which missed by 0.02 eV on average, or as much as their size. Of the 16 classical barriers on the curves, 8 were under 0.1 eV, and the rest were 0.12 to 2.3 eV. So a high barrier or a small cross-section here doesn't show that the real capture is slow."}, "known_error": "A random sample, of 69 levels of 25 defects, was repeated in HSE06 in a cell about twice as large, at one k-point. In gaps over 2 eV the levels moved by 0.3% of the gap on average, the relaxation energies by 1.5% of their mean and the barriers by 5% of theirs. In narrower gaps those were 1.3%, 7% and 27%, the last mostly in a few cases. Cross-sections typically moved under twofold, but at worst by over 10⁵ (in Ge). By the later, fuller set of those repeats, about one in nine distances between the minima, and one in seven Huang–Rhys factors, moved by 10% or more. Searching 26 crossings in all coordinates changed their barriers by about 20% of their mean, and lowered 5 by over 0.1 eV. In a small cell, VASP's HSE06 repeated 172 sums of the two relaxation energies to 0.3% of their mean in the wider gaps, and to 0.5% in the narrower. In one more it ended in another electronic state, and was 55% higher. A barrier that rests on an extended curve is rough. Searching 47 defects again, with three times the random moves, found a state that was over 0.1 eV lower at 5 of their 154 stable charges (3%), all in oxides.", "definitions": "Q is the mass-weighted distance along the straight line from the higher charge's minimum (x = 0) to the lower's (x = 1). A charge's relaxation energy is its energy at the other's structure above its own minimum. Its phonon energy is from the cell's curvature along Q about that minimum, and its Huang–Rhys factor counts the phonons in its relaxation. A barrier on the curves is the least classical energy at which the two states meet, with the carrier at its band's edge. Tunnelling or a crossing off the line can make a real activation energy far lower, and a repulsive centre's field adds to it. Marcus's is (released − λ)²/4λ, for the mean relaxation energy λ, where the two are within twofold. A capture is inverted if it releases more than the final charge's relaxation energy. Light's energies are vertical ones, between the level and that band's edge. They're given where they lie in the gap and both charges keep the carrier on the defect, and don't show that it glows. A width is at half height, for a Gaussian. It takes one vibration along the line for all those in the cell, and so is narrower than they would give wherever soft and stiff ones both take part. A cross-section is for direct capture by many phonons alone, into one final structure, and is the coefficient over √(3kT/m), with the density-of-states mass. It leaves out capture through excited or hydrogen-like states, other vibrations, Auger capture and light, so a real one can be far larger. The carrier is taken to be in its band, though many oxides trap holes by themselves. A host's atom between the sites, with an empty site beside it, has sometimes just swung aside by about 1 Å, with its bonds whole. A small v is a vacancy.", "notes_with_values_in_HSE06_unless_they_name_another_method": ["In this host HSE06 traps a hole with no defect, about 0.11 eV from its band's edge. So a defect binds one only by as much as its level is deeper than that.", "Some of these results are doubtful; see the notes after them."], "band_gap_eV": {"HSE06": 5.72, "DD-r²SCAN": 6.58, "HISS": 6.58, "r²SCAN": 4.59}, "level_above_valence_band_eV": {"HSE06": 4.29, "DD-r²SCAN": 4.73, "HISS": 4.95, "r²SCAN": 3.47}, "distance_between_the_minima_u½Å": {"HSE06": 2.44, "DD-r²SCAN": 2.53, "HISS": 2.47, "r²SCAN": 2.54}, "longest_move_of_an_atom_Å": {"HSE06": 0.12, "DD-r²SCAN": 0.13, "HISS": 0.13, "r²SCAN": 0.12}, "part_of_each_relaxation_energy_from_ions_beyond_the_cell_eV": 0.28, "states": [{"charge": 2, "net_spin_μB": 0, "structure_in_HSE06": "One Hf lies between the sites, with 7 O at 2.11 to 2.46 Å and 2 Hf at 2.55 to 2.78 Å.", "relaxation_energy_eV": {"HSE06": 0.8, "DD-r²SCAN": 0.84, "HISS": 0.85, "r²SCAN": 0.78}, "phonon_energy_meV": {"HSE06": 27, "DD-r²SCAN": 27, "HISS": 28, "r²SCAN": 25}, "Huang_Rhys_factor": {"HSE06": 23.0, "DD-r²SCAN": 24.0, "HISS": 24.0, "r²SCAN": 23.0}}, {"charge": 1, "net_spin_μB": 1, "structure_in_HSE06": "One Hf lies between the sites, with 7 O at 2.12 to 2.48 Å and 2 Hf at 2.57 to 2.72 Å.", "relaxation_energy_eV": {"HSE06": 0.78, "DD-r²SCAN": 0.83, "HISS": 0.83, "r²SCAN": 0.75}, "phonon_energy_meV": {"HSE06": 27, "DD-r²SCAN": 27, "HISS": 28, "r²SCAN": 25}, "Huang_Rhys_factor": {"HSE06": 22.0, "DD-r²SCAN": 23.0, "HISS": 23.0, "r²SCAN": 22.0}}], "electron_capture": {"reaction": "Hf_i(+2) + e⁻ → Hf_i(+1)", "centre": "attractive", "energy_released_eV": {"HSE06": 1.43, "DD-r²SCAN": 1.85, "HISS": 1.62, "r²SCAN": 1.12}, "barrier_rests_on_an_extended_curve_in": "DD-r²SCAN and r²SCAN", "barrier_on_the_curves_eV": {"r²SCAN": 0.05}, "Marcus's_barrier_eV": {"HSE06": 0.13, "DD-r²SCAN": 0.31, "HISS": 0.18, "r²SCAN": 0.04}, "emitted_light_eV": {"HSE06": 0.66, "DD-r²SCAN": 1.02, "HISS": 0.79, "r²SCAN": 0.37}, "its_width_at_0_K_eV": {"HSE06": 0.44, "DD-r²SCAN": 0.45, "HISS": 0.46}, "absorbed_light_that_frees_the_carrier_eV": {"HSE06": 2.24, "DD-r²SCAN": 2.69, "HISS": 2.47, "r²SCAN": 1.9}, "doubts_on_the_cross_section": "A value over 2.7e-14 cm² passes what s-wave scattering allows at 300 K, so it only shows that the capture is very fast.", "direct_multiphonon_cross_section_at_300_K_cm²": {"HSE06": 1.7e-14, "DD-r²SCAN": 2.9e-16, "HISS": 5.2e-15, "r²SCAN": 1.9e-13}, "its_range_among_the_hybrids_in_decades": 1.8, "in_HSE06": {"coupling_eV_per_u½Å": 0.037, "coupling_taken_at": "Hf_i(+1)", "Sommerfeld_factor_at_300_K": 21.0, "coefficient_at_300_K_cm³_per_s": 1.6e-07, "cross_section_cm²": {"150 K": 1.6e-14, "450 K": 2.1e-14}, "its_activation_energy_near_300_K_eV": 0.01}}, "hole_capture": {"reaction": "Hf_i(+1) + h⁺ → Hf_i(+2)", "centre": "repulsive", "energy_released_eV": {"HSE06": 4.29, "DD-r²SCAN": 4.73, "HISS": 4.95, "r²SCAN": 3.47}, "barrier_rests_on_an_extended_curve_in": "HSE06, DD-r²SCAN, HISS and r²SCAN", "barrier_on_the_curves_eV": {"HSE06": "over 2.5", "DD-r²SCAN": "over 2.5", "HISS": "over 2.5", "r²SCAN": "over 2.5"}, "Marcus's_barrier_eV": {"HSE06": "over 2.5", "DD-r²SCAN": "over 2.5", "HISS": "over 2.5", "r²SCAN": 2.39}, "emitted_light_eV": {"HSE06": 3.48, "DD-r²SCAN": 3.89, "HISS": 4.11, "r²SCAN": 2.69}, "its_width_at_0_K_eV": {"HSE06": 0.46, "DD-r²SCAN": 0.46, "HISS": 0.46, "r²SCAN": 0.45}, "absorbed_light_that_frees_the_carrier_eV": {"HSE06": 5.06, "DD-r²SCAN": 5.56, "HISS": 5.79, "r²SCAN": 4.22}, "doubts_on_the_cross_section": "In HSE06 the capture releases over three times its relaxation energy, where one vibration gives far too little, and other routes usually take over.", "direct_multiphonon_cross_section_at_300_K_cm²": {"HSE06": "under 1e-24", "DD-r²SCAN": "under 1e-24", "HISS": "under 1e-24", "r²SCAN": "under 1e-24"}, "in_HSE06": {"coupling_eV_per_u½Å": 0.0061, "coupling_taken_at": "Hf_i(+2)", "Sommerfeld_factor_at_300_K": 0.0014}}, "agreement_between_methods": {"the_level_lies": {"in the gap's upper half": "HSE06, DD-r²SCAN, HISS and r²SCAN"}, "the_lower_barrier_on_the_curves_is": {"the electron's": "HSE06, DD-r²SCAN, HISS and r²SCAN"}, "the_electron's_capture_is": {"inverted": "HSE06, DD-r²SCAN, HISS and r²SCAN"}, "the_hole's_capture_is": {"inverted": "HSE06, DD-r²SCAN, HISS and r²SCAN"}, "range_of_λ_among_the_hybrids_as_percent_of_its_mean": 6}, "atoms_in_HSE06": {"orbital_that_takes_the_carrier": "By Löwdin's projections at x = 0.5 and one k-point, which can make like atoms differ, it has 38% on Hf1 (mostly d), 23% on Hf3 (mostly d) and 8% on Hf2 (mostly d), and 2% on the half of the atoms that is furthest from the defect.", "bonds_and_near_distances_that_change_most_Å_from_+2_to_+1": ["O4–Hf1 2.146 → 2.248", "Hf4–O6 2.805 → 2.709", "Hf5–O8 2.201 → 2.116", "Hf3–Hf1 2.784 → 2.720", "Hf2–O4 2.189 → 2.126", "O9–Hf3 2.081 → 2.142"], "columns": "atom | place at x = 0, in Å from the defect's middle | move to x = 1, in Å | moments at x = 0 and 1, in μB | Bader charges likewise", "nearest_atoms": ["Hf1 | 0.00 0.00 0.00 | 0.04 0.04 0.07 | 0.00 0.35 | 2.00 1.74", "O1 | -1.15 1.68 0.55 | 0.02 0.07 0.07 | 0.00 0.03 | -1.38 -1.39", "O2 | -0.10 -1.81 -1.09 | -0.02 0.01 0.03 | 0.00 0.01 | -1.37 -1.38", "O3 | -0.65 -1.23 1.59 | 0.01 -0.01 0.02 | 0.00 0.01 | -1.39 -1.39", "O4 | -0.59 0.65 -1.96 | 0.07 0.05 -0.04 | 0.00 0.02 | -1.39 -1.40", "O5 | 1.72 1.21 -0.51 | 0.03 0.02 0.01 | 0.00 0.01 | -1.41 -1.42", "O6 | 1.09 0.97 1.88 | 0.03 0.05 0.05 | 0.00 0.01 | -1.42 -1.43", "O7 | 2.09 -1.29 -0.19 | 0.02 -0.01 -0.04 | 0.00 0.01 | -1.41 -1.42", "Hf2 | 1.33 -0.37 -2.14 | -0.02 0.01 0.02 | 0.00 0.04 | 2.45 2.41", "Hf3 | -2.41 0.06 1.40 | 0.03 -0.02 -0.08 | 0.00 0.28 | 2.60 2.44", "O8 | -2.85 -1.38 -0.15 | -0.10 -0.07 0.00 | 0.00 0.03 | -1.41 -1.42", "O9 | -3.88 1.23 2.29 | 0.00 0.00 -0.01 | 0.00 0.01 | -1.40 -1.41", "Hf4 | 2.51 2.29 3.91 | -0.01 -0.01 -0.01 | 0.00 0.00 | 2.78 2.77", "Hf5 | -4.46 -2.53 0.80 | -0.02 -0.01 0.01 | 0.00 0.01 | 2.78 2.77"]}, "curves_in_HSE06": {"columns": "x | Q in u½Å | the cell's energy in eV above its own minimum, of Hf_i(+2) | of Hf_i(+1). Brackets mark a point that the curve leaves out, as one charge's electrons are changing their state there or before it, and a dash one that wasn't obtained.", "points": ["-2.21 | -5.40 | 2.602 | –", "-1.63 | -3.97 | 1.402 | –", "-1.07 | -2.61 | 0.601 | (1.790)", "-0.52 | -1.26 | 0.141 | 1.095", "0.00 | 0.00 | 0.000 | 0.495", "0.25 | 0.61 | 0.033 | 0.282", "0.50 | 1.22 | 0.131 | 0.127", "0.75 | 1.83 | 0.293 | 0.032", "1.00 | 2.44 | 0.521 | 0.000", "1.52 | 3.72 | 1.203 | 0.143", "2.07 | 5.06 | (2.178) | 0.602", "2.63 | 6.43 | (3.329) | 1.398", "3.23 | 7.88 | – | 2.566"]}, "host_crystal": {"primitive_cell_Å": ["5.1136 0.0000 -0.0068", "0.0000 5.1816 0.0000", "-0.8647 0.0000 5.2237"], "supercell_matrix": [[-1, 2, -1], [1, 2, 1], [2, -1, -1]], "nearest_image_Å": 12.4, "means_over_directions_in_r²SCAN": {"optical_permittivity": 4.55, "static_permittivity": 17.6, "mean_longitudinal_optical_phonon_meV": 83}, "masses_of_one_band_and_valley_in_HSE06": {"electron": {"density_of_states": 1.6, "harmonic_mean": 1.3}, "hole": {"density_of_states": 3.1, "harmonic_mean": 2.7}}}, "notes_on_the_results": {"notes_with_values_in_HSE06_unless_they_name_another_method": ["At the other charge's structure Hf_i(+2) has a lower electronic state than the one whose values are given: by 0.12 eV in HSE06 (net spin 0 μB), 0.25 eV in DD-r²SCAN (net spin 2 μB), 0.21 eV in HISS (net spin 0 μB) and 0.12 eV in r²SCAN (net spin 0 μB)."]}, "run_times": ["HSE06 relaxation and search for lower electronic states in our DFT code, 3 runs (145 atoms): 39 to 56 s each on one H200.", "HSE06 in our DFT code: both charges' relaxations, the points of both curves, and the searches for lower electronic states (145 atoms): 299 s on one H200.", "HSE06 relaxation of the perfect supercell, and band edges in the primitive cell, in our DFT code (144 atoms): 19 s on one H200.", "HSE06 electron–phonon couplings with the band edges in our DFT code (145 atoms): 156 s on one H200.", "DD-r²SCAN in our DFT code: both charges' relaxations, the points of both curves, and the searches for lower electronic states (145 atoms): 356 s on one H200.", "DD-r²SCAN relaxation of the perfect supercell, and band edges in the primitive cell, in our DFT code (144 atoms): 17 s on one H200.", "HISS in our DFT code: both charges' relaxations, the points of both curves, and the searches for lower electronic states (145 atoms): 373 s on one H200.", "HISS relaxation of the perfect supercell, and band edges in the primitive cell, in our DFT code (144 atoms): 49 s on one H200.", "r²SCAN in our DFT code: both charges' relaxations, the points of both curves, and the searches for lower electronic states (145 atoms): 1,444 s on 32 vCPUs (AMD EPYC).", "r²SCAN relaxation of the perfect supercell, and band edges in the primitive cell, in our DFT code (144 atoms): 20 s on 32 vCPUs (AMD EPYC)."]}